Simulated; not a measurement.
{"step": "MoOCl4* → MoCl4* + O*", "face": "Mo₅Si₃(110)", "about": "Part of a network of reactions for the thermal atomic layer deposition of Mo5Si3 on itself. The slab was cut from the crystal at rev-vdW-DF2's lattice (a = 9.661, c = 4.905 Å), and is 6.8 Å thick, with its lowest 39% of atoms held and Si outermost. In rev-vdW-DF2 it had the lowest surface energy of 18 endings of 3 low-index faces that aren't polar, each in its smallest cell, at chemical potentials midway between those of the film's equilibria with its two neighbouring solids. In rev-vdW-DF2's tests of this slab with Cl, CO and an adatom, a finer k-mesh than the energies' moved an energy of adsorption by up to 0.01 eV (0.7%), a wider cell (where the site was the same) by 0.010 eV (0.5%), and more held layers by 0.11 eV (5.8%), where the percentages are of those energies' mean size.", "method": "Plane-wave PAW DFT in our DFT code. rev-vdW-DF2 made the structures and vibrations, from starts that learned potentials proposed, and r²SCAN+rVV10, optB88-vdW and RPBE are single points on those structures. optB88-vdW is close kin to rev-vdW-DF2, so their agreement shows little, and RPBE has no dispersion, so it binds large fragments too weakly. A star marks what is adsorbed. Each fragment is alone in its cell on a clean face, where a film that grows is crowded and rough. Energies are electronic, with no zero-point energy unless they say so. The slab is Mo30Si24, with its lowest 21 atoms held, in a cell of 1.01 nm² by 22.5 Å, with a dipole correction. Its k-mesh is 2×2 shifted for structures and 3×3 for energies, which are extrapolated from a Gaussian smearing of 0.2 eV. Each energy had a search for lower electronic states. rev-vdW-DF2's also tested for a magnet, and the other methods have spin only where it found one. Wavenumbers are with the slab held still, so by the reduced mass the stretch of a bond to one of its atoms is too low, by up to about half where that atom is much the lighter. Reactants and products are each at their lowest found, and apart, from runs that aren't among those timed here. For a metal complex that any cycle doses, a whole silane, H2, O2, O3 and N2O, that is only among the forms in which it lands from the gas. Free molecules and solids were relaxed in rev-vdW-DF2 too, in cells and meshes of their own, and each method has one cutoff for them and the slab. Atoms count as bonded within 1.22 times the sum of their covalent radii plus 0.1 Å, and hollows of different stacking aren't told apart.", "search": "The learned potential PET-MAD began 18 scans and 40 guesses with the bonds half made, and refined the lowest, which it also tried at 24 other places. Another learned potential climbed from 32 copies of the lowest tops. DFT tried 1 of the lowest paths, and a lower one may exist. Moves between sites and conformers are taken to be faster than the step. One calculator jumped between all these structures, which is the likely cause of any warning on its trajectory's energy.", "known_errors": ["Against 15 barriers of small molecules on Ru, Rh, Ir and NiAl, derived from measurements (three are those of functionals that match molecular beams, one of them RPBE), the mean absolute error was 0.41 eV (46% of the mean size) in rev-vdW-DF2, 0.50 (55%) in r²SCAN+rVV10, 0.35 (39%) in optB88-vdW and 0.16 (18%) in RPBE. On average rev-vdW-DF2 put the 7 from the gas 0.56 eV (77%) too low, the 5 splittings on the surface 0.29 eV (31%) too low and the 3 recombinations 0.28 eV (22%) too high. In rev-vdW-DF2, 29 differences between them of over 0.2 eV (0.87 on average) were 58% off, and 86% had the right sign. So rev-vdW-DF2 missed our pass mark (0.2 eV and 25%, with differences under 50% off and 85% right in sign). RPBE met it. Trends between faces are barely tested. No measured case had a halogen, a precursor or a large ligand, or was on Mo or a silicide.", "In all 26 whole reactions that were checked against tabulated enthalpies (of metal halides, carbonyls and RuO₄), all four methods put the way from the gaseous precursor to the film too far uphill, by a mean 1.6 to 1.9 eV a molecule (47% to 57% of the mean size). Their spread doesn't show this error, and how it's shared among the steps is unknown.", "A random 162 steps were searched again on PET-MAD alone, about three times as hard and from another seed. In rev-vdW-DF2 its top was over 0.1 eV lower (about 14% of a typical barrier) in 24, and that much higher in 11. Only 10 of the lower ones were converged saddles that lead to the products, and those were at most 0.5 eV lower.", "As a test of the program alone, VASP made r²SCAN+rVV10 single points on the same structures for 1099 steps of smaller fragments without spin. Its barriers differed from our DFT code's by a mean 0.004 eV (0.6% of their mean size), and by at most 0.03."], "outcome": "The top is a saddle that was converged on DFT's forces, with a negative curvature along its mode. DFT relaxations from its two sides gave the structures before and after it. Those could stop at 0.05 eV/Å, so either may be a shelf and no true minimum.", "top_above_the_reactants_eV": {"rev-vdW-DF2": 0.32, "r²SCAN+rVV10": 0.31, "optB88-vdW": 0.31, "RPBE": 0.31, "range": "0.01 eV, 3% of their mean size (0.01 eV without RPBE)"}, "top_above_the_free_molecule_eV": {"rev-vdW-DF2": -3.16, "r²SCAN+rVV10": -3.52, "optB88-vdW": -3.08, "RPBE": -1.22, "range": "2.30 eV, 84% of their mean size (0.44 eV without RPBE)", "signs": "agree"}, "reaction_energy_eV": {"rev-vdW-DF2": -1.01, "r²SCAN+rVV10": -1.07, "optB88-vdW": -1.02, "RPBE": -1.01, "range": "0.06 eV, 6% of their mean size (0.06 eV without RPBE)", "signs": "agree"}, "rates": {"about": "By transition-state theory, at kT/h over the highest in free energy of the top and the two sides, with no tunnelling, diffusion or count of equivalent paths. Where two fragments meet, a constant is per site, and is to be multiplied by both coverages. The adsorbate's atoms vibrate harmonically on a rigid slab, with imaginary modes and those under 50 cm⁻¹ raised to that, which understates the entropy of what is loosely bound.", "°C": [200, 300, 400], "forward": {"rev-vdW-DF2_zero_point_change_to_the_top_eV": -0.02, "rev-vdW-DF2_prefactor_over_the_top_at_300_°C_per_s": "6.1e+12", "log10_rate_constant_per_s": {"rev-vdW-DF2": [9.7, 10.2, 10.6], "r²SCAN+rVV10": [9.7, 10.3, 10.7], "optB88-vdW": [9.7, 10.2, 10.6], "RPBE": [9.8, 10.3, 10.7], "range": [0.1, 0.1, 0.1], "range_without_RPBE": [0.0, 0.1, 0.1]}}, "backward": {"rev-vdW-DF2_zero_point_change_to_the_top_eV": -0.02, "rev-vdW-DF2_prefactor_over_the_top_at_300_°C_per_s": "3.2e+12", "log10_rate_constant_per_s": {"rev-vdW-DF2": [-1.5, 1.0, 2.7], "r²SCAN+rVV10": [-2.0, 0.5, 2.3], "optB88-vdW": [-1.5, 1.0, 2.7], "RPBE": [-1.3, 1.1, 2.8], "range": [0.7, 0.6, 0.5], "range_without_RPBE": [0.5, 0.5, 0.4]}}, "from_the_gas": {"about": "Of an ideal gas that is trapped at every collision, and then either leaves or takes this step, on 15 sites a nm².", "collisions_per_site_and_s_at_10_Pa": [5100.0, 4600.0, 4300.0], "log10_chance_per_collision": {"rev-vdW-DF2": [0.0, 0.0, 0.0], "r²SCAN+rVV10": [0.0, 0.0, 0.0], "optB88-vdW": [0.0, 0.0, 0.0], "RPBE": [0.0, 0.0, 0.0], "range": [0.0, 0.0, 0.0], "range_without_RPBE": [0.0, 0.0, 0.0]}}}, "in_rev-vdW-DF2": {"apart": {"MoOCl4*": "Mo to 3 Mo and 3 Si; Cl to 2 Mo (×2); Cl to 1 Si; O to 1 Si", "MoCl4*": "Mo to 3 Mo and 3 Si; Cl to 1 Si; Cl to 2 Mo (×2)", "O*": "O to 2 Mo and 1 Si"}, "along_the_path": {"before": {"eV_against_the_top_on_the_structures_mesh": -0.32, "parting_Mo1–O6_Å": 2.04, "bonded": "Mo to 3 Mo and 3 Si; Cl to 2 Mo (×2); Cl to 1 Si; O to 1 Si"}, "top": {"eV_against_the_top_on_the_structures_mesh": 0.0, "parting_Mo1–O6_Å": 2.34, "bonded": "Mo to 3 Mo and 3 Si; Cl to 2 Mo (×2); Cl to 1 Si; O to 2 Si"}, "after": {"eV_against_the_top_on_the_structures_mesh": -0.83, "parting_Mo1–O6_Å": 3.43, "bonded": "Mo to 3 Mo and 3 Si; Cl to 2 Mo (×2); Cl to 1 Si; O to 2 Si"}}, "at_the_top": {"bonds_to_the_slab_Å": {"Mo1–Si(s)": [2.59, 2.6, 2.71], "Mo1–Mo(s)": [3.12, 3.31, 3.33], "Cl3–Mo(s)": [2.48, 2.61], "Cl4–Si(s)": [2.21], "Cl5–Mo(s)": [2.47, 2.52], "O6–Si(s)": [1.67, 2.13]}, "own_bonds_Å": {"Mo1–Cl2": 2.35, "Mo1–Cl3": 2.65, "Mo1–Cl4": 2.57, "Mo1–Cl5": 2.53, "Mo1–O6": 2.34}, "bader_charge_e": -2.44, "bader_charges_e": {"Mo1": 1.08, "Cl2": -0.49, "Cl3": -0.53, "Cl4": -0.61, "Cl5": -0.5, "O6": -1.4}, "work_function_eV": {"clean": 4.92, "with_it": 5.54}, "d_band_centre_of_the_bonded_atoms_when_clean_eV": -0.34, "largest_move_of_a_slab_atom_Å": 0.25, "wavenumbers_cm-1": "187i 75 86 112 133 146 157 159 176 181 191 223 243 253 275 281 347 645", "structure_Å": "Mo1 0.00 0.00 1.11; Cl2 -0.53 -0.21 3.38; Cl3 0.69 -2.55 1.23; Cl4 2.29 0.29 2.23; Cl5 -2.51 0.34 1.11; O6 -0.16 2.32 1.38; Mo(s) 0.80 0.56 -2.06; Si(s) -0.86 -1.22 -1.03; Mo(s) -1.82 1.39 -1.01; Mo(s) 1.84 -1.94 -0.87; Si(s) 2.43 0.51 0.03; Si(s) 0.78 2.21 0.01; Mo(s) 0.02 -3.95 -0.87; Mo(s) -3.60 -0.60 -0.95; Si(s) -1.23 3.67 0.11"}}, "notes": ["Past the top further bonds part, to give MoCl3* + Cl* + O*, so the path doesn't end at the equation's products, and any backward rate follows only from detailed balance."], "doubts": ["Some of these results are doubtful; see the notes after them."], "notes_on_the_results": {"doubts": ["MoCl4* is 0.79 eV higher in rev-vdW-DF2 in the lowest pose found with no bond past the usual limit.", "On PET-MAD the molecule broke as it landed in 41 of 112 tries, so it probably also has a faster way to split than this one."]}, "run_times": ["a search for a fragment's poses with the learned potential PET-MAD (60 atoms): 1,306 s on 16 vCPUs (Intel Xeon).", "a search for a step's saddles with the learned potential PET-MAD (60 atoms): 1,255 s on 16 vCPUs (AMD EPYC).", "rev-vdW-DF2 search for a saddle and its ends in our DFT code, with the learned potential PET-MAD choosing the steps (60 atoms): 218 s on 16 vCPUs (AMD EPYC).", "rev-vdW-DF2 relaxation of a slab in our DFT code (54 atoms): 20 s on 16 vCPUs (AMD EPYC).", "rev-vdW-DF2 single point on a slab in our DFT code, with a search for lower electronic states, 3 runs (54 to 60 atoms): 14 to 414 s each on 16 vCPUs (AMD EPYC, Intel Xeon).", "r²SCAN+rVV10 single point on a slab in our DFT code, with a search for lower electronic states, 2 runs (54 to 60 atoms): 105 to 145 s each on 16 vCPUs (AMD EPYC, Intel Xeon).", "optB88-vdW single point on a slab in our DFT code, with a search for lower electronic states, 2 runs (54 to 60 atoms): 19 to 74 s each on 16 vCPUs (AMD EPYC, Intel Xeon).", "RPBE single point on a slab in our DFT code, with a search for lower electronic states, 2 runs (54 to 60 atoms): 16 to 67 s each on 16 vCPUs (AMD EPYC, Intel Xeon).", "searches for saddles and their ends with a learned potential, and not DFT (60 atoms): 31 s on one shared H100.", "rev-vdW-DF2 force constants of an adsorbate by finite differences in our DFT code (60 atoms): 283 s on 16 vCPUs (AMD EPYC)."]}